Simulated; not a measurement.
{"formula": "C11H14Cl2N2Sn", "space_group": "P-1", "property": "electric field gradients and quadrupole couplings", "method": {"name": "r²SCAN+rVV10", "program": "dft", "known_error": "In our tests on 74 crystals, 83 quadrupole couplings of various elements lay typically 10% from the measured ones, and within 25% four times in five, though small ones can be far off."}, "notes": ["The gradients are for atoms at rest. Vzz is the tensor's principal value of largest size. A coupling is the size of eQVzz/h, for the isotope's tabulated quadrupole moment Q (Stone, IAEA, INDC(NDS)-0833, 2021). A site's number counts its element's sites in the structure's order.", "Spin–orbit coupling is left out, which can move the gradients at and beside Sn. In our tests it moved some heavy elements' by next to nothing, and Bi's in Bi₂Se₃ by over half.", "Our tests had no ²H, and no ¹⁴N in a molecule. Where water or a CH₃, NH₃ or NH₄ group turns, a measured coupling is an average, and can be far smaller.", "The remaining notes are on the crystal's structure and ground state.", "In a crystal of molecules, the gap in r²SCAN+rVV10 was typically 35 to 45% narrower than by G₀W₀ in our tests."], "structure": {"cell": {"a": 6.989, "b": 9.461, "c": 10.536, "alpha": 73.21, "beta": 89.84, "gamma": 77.73}, "sites": [["N", "2i", 0.0821, 0.377, 0.3246], ["N", "2i", 0.1761, 0.728, 0.8033], ["H", "2i", 0.0396, 0.1142, 0.8753], ["H", "2i", 0.0319, 0.3678, 0.9258], ["H", "2i", 0.1066, 0.3646, 0.4241], ["H", "2i", 0.1707, 0.4475, 0.2759], ["H", "2i", 0.2796, 0.2612, 0.9433], ["H", "2i", 0.2452, 0.6133, 0.4687], ["H", "2i", 0.2216, 0.4249, 1.0005], ["H", "2i", 0.2652, 0.7591, 0.5396], ["H", "2i", 0.3704, 0.9425, 0.947], ["H", "2i", 0.2949, 0.8412, 0.233], ["H", "2i", 0.4465, 0.697, 0.8938], ["H", "2i", 0.4295, 0.1815, 0.3925], ["H", "2i", 0.4767, 0.6148, 0.5391], ["H", "2i", 0.4713, 0.068, 0.652], ["Sn", "2i", 0.2426, 0.51, 0.7349], ["C", "2i", 0.007, 0.1824, 0.2346], ["C", "2i", 0.0778, 1.0052, 0.8569], ["C", "2i", 0.0631, 0.04, 0.2093], ["C", "2i", 0.1425, 0.2321, 0.3012], ["C", "2i", 0.1861, 0.3738, 0.9257], ["C", "2i", 0.2594, 0.9116, 0.8955], ["C", "2i", 0.3037, 0.7731, 0.8662], ["C", "2i", 0.2534, 0.9506, 0.2513], ["C", "2i", 0.3187, 0.6396, 0.5473], ["C", "2i", 0.3269, 0.1421, 0.3413], ["C", "2i", 0.3826, 0.0013, 0.3162], ["Cl", "2i", 0.1834, 0.3011, 0.6366], ["Cl", "2i", 0.3861, 0.5661, 0.1752]], "relaxed_in": "r²SCAN+rVV10", "starting_structure": "a measured one from the Crystallography Open Database"}, "values": {"sites": {"N1": {"Vzz_1e21_V_per_m2": -6.01, "asymmetry": 0.6, "isotope": "14N", "quadrupole_coupling_size_MHz": 2.97, "highest_NQR_line_MHz": 2.67}, "N2": {"Vzz_1e21_V_per_m2": -5.78, "asymmetry": 0.15, "isotope": "14N", "quadrupole_coupling_size_MHz": 2.86, "highest_NQR_line_MHz": 2.25}, "H1": {"Vzz_1e21_V_per_m2": 2.84, "asymmetry": 0.05, "isotope": "2H", "quadrupole_coupling_size_MHz": 0.196, "highest_NQR_line_MHz": 0.15}, "H2": {"Vzz_1e21_V_per_m2": 2.82, "asymmetry": 0.02, "isotope": "2H", "quadrupole_coupling_size_MHz": 0.195, "highest_NQR_line_MHz": 0.147}, "H3": {"Vzz_1e21_V_per_m2": 2.9, "asymmetry": 0.09, "isotope": "2H", "quadrupole_coupling_size_MHz": 0.2, "highest_NQR_line_MHz": 0.155}, "H4": {"Vzz_1e21_V_per_m2": 2.88, "asymmetry": 0.09, "isotope": "2H", "quadrupole_coupling_size_MHz": 0.199, "highest_NQR_line_MHz": 0.154}, "H5": {"Vzz_1e21_V_per_m2": 2.92, "asymmetry": 0.02, "isotope": "2H", "quadrupole_coupling_size_MHz": 0.202, "highest_NQR_line_MHz": 0.152}, "H6": {"Vzz_1e21_V_per_m2": 2.85, "asymmetry": 0.01, "isotope": "2H", "quadrupole_coupling_size_MHz": 0.197, "highest_NQR_line_MHz": 0.148}, "H7": {"Vzz_1e21_V_per_m2": 2.82, "asymmetry": 0.02, "isotope": "2H", "quadrupole_coupling_size_MHz": 0.195, "highest_NQR_line_MHz": 0.147}, "H8": {"Vzz_1e21_V_per_m2": 2.87, "asymmetry": 0.02, "isotope": "2H", "quadrupole_coupling_size_MHz": 0.199, "highest_NQR_line_MHz": 0.15}, "H9": {"Vzz_1e21_V_per_m2": 2.93, "asymmetry": 0.07, "isotope": "2H", "quadrupole_coupling_size_MHz": 0.203, "highest_NQR_line_MHz": 0.155}, "H10": {"Vzz_1e21_V_per_m2": 2.74, "asymmetry": 0.06, "isotope": "2H", "quadrupole_coupling_size_MHz": 0.19, "highest_NQR_line_MHz": 0.145}, "H11": {"Vzz_1e21_V_per_m2": 2.75, "asymmetry": 0.08, "isotope": "2H", "quadrupole_coupling_size_MHz": 0.19, "highest_NQR_line_MHz": 0.146}, "H12": {"Vzz_1e21_V_per_m2": 2.85, "asymmetry": 0.06, "isotope": "2H", "quadrupole_coupling_size_MHz": 0.197, "highest_NQR_line_MHz": 0.151}, "H13": {"Vzz_1e21_V_per_m2": 2.89, "asymmetry": 0.03, "isotope": "2H", "quadrupole_coupling_size_MHz": 0.199, "highest_NQR_line_MHz": 0.151}, "H14": {"Vzz_1e21_V_per_m2": 2.77, "asymmetry": 0.05, "isotope": "2H", "quadrupole_coupling_size_MHz": 0.192, "highest_NQR_line_MHz": 0.146}, "Sn": {"Vzz_1e21_V_per_m2": -49.4, "asymmetry": 0.07}, "C1": {"Vzz_1e21_V_per_m2": -2.34, "asymmetry": 0.74}, "C2": {"Vzz_1e21_V_per_m2": 4.13, "asymmetry": 0.15}, "C3": {"Vzz_1e21_V_per_m2": 2.69, "asymmetry": 0.24}, "C4": {"Vzz_1e21_V_per_m2": -2.57, "asymmetry": 0.04}, "C5": {"Vzz_1e21_V_per_m2": 0.65, "asymmetry": 0.32}, "C6": {"Vzz_1e21_V_per_m2": 2.57, "asymmetry": 0.24}, "C7": {"Vzz_1e21_V_per_m2": 3.61, "asymmetry": 0.69}, "C8": {"Vzz_1e21_V_per_m2": 3.09, "asymmetry": 0.28}, "C9": {"Vzz_1e21_V_per_m2": 0.83, "asymmetry": 0.39}, "C10": {"Vzz_1e21_V_per_m2": 2.97, "asymmetry": 0.09}, "C11": {"Vzz_1e21_V_per_m2": 3.3, "asymmetry": 0.2}, "Cl1": {"Vzz_1e21_V_per_m2": 9.29, "asymmetry": 0.15, "Vzz_axis": "at 57° to the line to its nearest atom, an H", "isotope": "35Cl", "quadrupole_coupling_size_MHz": 18.4, "highest_NQR_line_MHz": 9.21}, "Cl2": {"Vzz_1e21_V_per_m2": 8.29, "asymmetry": 0.25, "Vzz_axis": "at 54° to the line to its nearest atom, an H", "isotope": "35Cl", "quadrupole_coupling_size_MHz": 16.4, "highest_NQR_line_MHz": 8.28}}}, "ground_state": {"method": "r²SCAN+rVV10", "program": "dft", "energy_above_hull_meV_per_atom": 163, "magnetic_order": "none"}, "notes_on_the_results": {"notes": ["By Löwdin's projections, Cl1's p orbital along the axis of Vzz holds 1.74 electrons, and the two across it 1.93 each on average; Cl2's p orbital along the axis of Vzz holds 1.75 electrons, and the two across it 1.92 each on average. These counts move charge from anions to cations, so they compare only between sites with like neighbours, and to about 0.03 electron. In our tests an imbalance of under 0.2 electron followed the gradient poorly.", "The remaining notes are on the crystal's structure and ground state.", "Its volume ends 6% smaller than in the measured structure from which it began. The calculation leaves out thermal and zero-point expansion."]}, "run_times": {"this_property": ["r²SCAN+rVV10 single point with electric field gradients (60 atoms, 60 k-points): 21 s on 16 vCPUs (AMD EPYC).", "r²SCAN+rVV10 single point (60 atoms, 60 k-points): 55 s on 16 vCPUs (Intel Xeon).", "Together these used 20 vCPU-minutes."]}}